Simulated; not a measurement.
{"formula": "Ca2Fe3Sb(PO4)6", "space_group": "R3", "property": "effective masses", "method": {"name": "r²SCAN+U without spin–orbit coupling or phonons, as the bare bands' conductivity masses, averaged over each edge's carriers at 300 K", "program": "The DFT code and BoltzTraP2 26.3.1"}, "notes": ["A carrier's mass is the harmonic mean over directions.", "The distance to the next band is the least at one k-point, among the states within 0.1 eV of the edge.", "A density-of-states mass is that of one band with both spins which would hold as many carriers.", "Spin–orbit coupling on its heavy atoms can change the masses markedly.", "The moments are held in their order, which a real crystal may have lost at 300 K. Another order, even of nearly the same energy, can halve or double a heavy mass.", "Values are capped at 50 mₑ. A heavier mass is only rough, and the interpolation's noise can make it far too light.", "These masses can depend strongly on the U, and with the same U two codes differed by a quarter in one of our tests. Real carriers in such a crystal may hop as small polarons, which are left out.", "Coordinates of k are in the reciprocal axes of the conventional cell.", "The remaining notes are on the crystal's structure and ground state.", "In our tests on oxides, the gap in r²SCAN with a U missed measured ones by 0.5 eV on average, and was about as often too wide as too narrow.", "r²SCAN+U can choose the wrong magnetic order, or give one to a crystal that really has none."], "caution": "Some of these results are doubtful; see the notes after them.", "values": {"electron_mass_mₑ": "over 50", "electron_masses_by_direction_mₑ": {"in the ab plane": "over 50", "along c": "over 50"}, "electron_density_of_states_mass_mₑ": 21, "effective_density_of_conduction_states_at_300_K_per_cm3": 2.4e+21, "conduction_bottom_at": "near k = (0.6, −0.37, 1.01)", "distance_to_the_next_conduction_band_of_its_spin_eV": 0.0, "distance_to_the_conduction_bottom_of_the_other_spin_eV": 0.1, "hole_mass_mₑ": 2.6, "hole_masses_by_direction_mₑ": {"in the ab plane": 1.7, "along c": "over 50"}, "hole_density_of_states_mass_mₑ": 2.3, "effective_density_of_valence_states_at_300_K_per_cm3": 8.5e+19, "valence_top_at": "Γ", "distance_to_the_next_valence_band_of_its_spin_eV": 0.21, "distance_to_the_valence_top_of_the_other_spin_eV": 0.06}, "structure": {"cell": {"a": 8.589, "c": 21.857}, "sites": [["Ca", "3a", 0, 0, -0.0007], ["Ca", "3a", 0, 0, 0.4941], ["Fe", "3a", 0, 0, 0.1422], ["Fe", "3a", 0, 0, 0.3468], ["Fe", "3a", 0, 0, 0.6404], ["Sb", "3a", 0, 0, 0.8478], ["P", "9b", 0.001, 0.2908, 0.2436], ["P", "9b", 0.0418, 0.6689, 0.4096], ["O", "9b", 0.0105, 0.2014, 0.1853], ["O", "9b", 0.0066, 0.8117, 0.6867], ["O", "9b", 0.0269, 0.1838, 0.9093], ["O", "9b", 0.0199, 0.8345, 0.4112], ["O", "9b", 0.15, 0.6889, 0.4701], ["O", "9b", 0.1466, 0.4598, 0.9686], ["O", "9b", 0.1603, 0.4825, 0.2442], ["O", "9b", 0.1701, 0.6957, 0.7455]], "relaxed_in": "r²SCAN+U (U = 2.5 eV on Fe)", "starting_structure": "a calculated one from the Materials Project"}, "ground_state": {"method": "r²SCAN+U", "program": "dft", "energy_above_hull_meV_per_atom": 9, "magnetic_order": "ferrimagnetic"}, "notes_on_the_results": {"notes": ["Electrons, whose edge lies at a point near k = (0.6, −0.37, 1.01): 110 mₑ in the ab plane and 270 along c, with a harmonic mean of 140. Their density-of-states mass, that of one band with both spins which would hold as many carriers as all their valleys do, is 21.0 mₑ. At the edge's own wavevector, the next band of its spin lies 0.03 eV higher. Among the states within 0.1 eV of the edge, that vertical distance falls to zero. The other spin's edge lies about 0.10 eV higher.", "Holes, whose edge lies at Γ: 1.73 mₑ in the ab plane and 54 along c, with a harmonic mean of 2.55. Their density-of-states mass, that of one band with both spins which would hold as many carriers as all their valleys do, is 2.26 mₑ. At the edge's own wavevector, the next band of its spin lies 0.34 eV lower. Among the states within 0.1 eV of the edge, that vertical distance falls to about 0.21 eV. The other spin's edge lies about 0.06 eV lower.", "HSE06 puts the conduction bottom at zone-boundary point k = (0, 0, 1.5), so the electrons' masses may differ from these."], "on_the_method": {"known_error": "We have no test on magnets or on bands as narrow as its electrons', whose masses depend strongly on the functional and the U, and whose real carriers often hop as small polarons."}}, "run_times": {"this_property": ["r²SCAN+U single point with band energies, 6 runs (36 atoms, 98 k-points, spin-polarised): from 43 s (bands at 1 k-point) to 6.5 min (bands at 320 k-points) on 16 vCPUs (AMD EPYC), summing to 18 min.", "BoltzTraP2, band interpolation and Boltzmann transport (36 atoms, 18 bands, 178 irreducible k-points): 8 s on 4 vCPUs (AMD EPYC).", "Together these used 4.9 vCPU-hours."]}}